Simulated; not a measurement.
{"film": "amorphous InGaZnO₄ (cooled at 3 K/ps)", "defect": "an oxygen vacancy", "method": "Plane-wave PAW DFT in VASP 6.6.1, with the potentials In_d, Ga_d_GW, Zn, O and H, at 450 eV, in a periodic amorphous cell of about 72 metal atoms, made self-consistent at the one k-point (¼, ¼, ¼). Each run begins with a rough one in PBEsol, which in a charged cell gives a BRMIX warning, as it starts from neutral atoms. Every run is a single point at a structure that r²SCAN relaxed in our DFT code, in a cell that a learned potential had quenched. A defect's structure is a minimum from a search about one site. It needn't be the lowest there, nor its charge the stable one. The cell has one defect for about 100 O, and a uniform background cancels any charge. Its O are matched to the perfect film's by the least movement, which also names any vacant site, and a distance from the defect is from the nearest of that site and its H. r²SCAN and LAK are meta-GGAs, and HSE06 is a screened hybrid. A quadrupole coupling, as NMR sees it, is C_Q = eQV_zz/h, where V_zz is the largest principal value in size of the electric field gradient at the nucleus, with the atoms at rest and no spin. η is that tensor's asymmetry, from 0 to 1, and near 1 the sign of C_Q means little. Q is 2.85783 for ²H, −25.58 for ¹⁷O, 772 for ¹¹⁵In, 107 for ⁷¹Ga and 122 for ⁶⁷Zn, in mb (Pyykkö, Mol. Phys. 116, 1328, 2018), the last good to 8%. The cores are frozen, so their polarisation is left out. The atoms described are any H, any hydroxyl's O, the nearest metal to any H on metal and, where electrons are trapped, the nearby metal or pair of metals whose spheres gain most s electrons in r²SCAN. Beside an H, those must also match the metals that hold the electrons in our DFT code. If that leaves no O or no metal, the most changed one is added, which is that within 4 Å whose 1s level the defect moves most, up or down. In, Ga and Zn count as bonded to O within 2.65, 2.35 and 2.5 Å, and to H within 2.45, 2.2 and 2.25, and H to O within 1.3.", "film's_making": "The film is modelled by 8 cubic, periodic and stoichiometric cells of 168 atoms, with no surface and no hydrogen of their own. A learned potential cooled each from a melt, at 3 K/ps from 1,900 to 700 K, at no pressure. r²SCAN relaxed the cells to zero pressure, though a cube keeps a shear stress of about 1 GPa, and aged them: it put a vacancy (neutral, and +2) or a proton at each O, or a hydride beside each metal atom, relaxed, undid that and relaxed again, and kept any form that was over 0.04 eV lower with no O–O or metal–metal bond. A wider search can still find lower ones. A sputtered or ALD film isn't made so, and its structure may differ.", "known_errors": "Against PySCF's r²SCAN with all electrons in 11 small molecules, the gradients at In, Ga and Zn were on average 10 to 12% too small with the usual potentials, and 2 to 4% with semicore ones, which free the next s and p shells. With either they were about 4% too small at O, and 3% too large at H. In four cells of amorphous InGaZnO₄, semicore potentials raised In's by 10%, Ga's by 9% and Zn's by 4%. No value here is corrected for that. In five defects' cells with the usual potentials, a cutoff of 600 eV or four k-points moved an element's in r²SCAN by under 1% on average. No larger cell was tried, and no second code has repeated a film.", "lab_check": "Against seven measured couplings of Zn, Ga and O in crystalline oxides and hydroxides, r²SCAN's median miss was 20%, which misses our bar of 15%, LAK's 20% and HSE06's 18%. r²SCAN's were 20 to 26% too small at three Ga, 43% at the one Zn, and up to 17% too large at three O. With semicore potentials, which we tried afterwards, its median miss was 18%. We found none at In or H, or in a film.", "series": "Quadrupole couplings: oxygen vacancies in amorphous InGaZnO₄ (cooled at 3 K/ps)", "cell": {"name": "cell 5, site 73", "atoms_with_no_defect": "In24 Ga24 Zn24 O96", "side_Å": 12.88, "film's_density_g/cm³": 5.88}, "charge": "+2", "metals_about_the_vacant_site_in_the_perfect_film": "In2GaZn", "atoms_within_4_Å_of_the_defect_or_described_below,_by_their_numbers_in_this_cell,_xyz_in_Å": "the vacant site: 0.00 0.00 0.00; Zn 67: 1.80 0.13 0.76; O 142: 0.42 1.58 1.65; O 162: -2.28 -0.26 0.63; In 14: -0.12 -0.58 -2.34; O 99: 0.82 -1.42 1.81; O 139: -0.78 -2.19 -1.06; Ga 46: -0.42 -2.44 0.72; In 9: -1.64 1.46 1.71; O 134: -1.78 0.62 -2.04; O 135: 2.30 1.78 -0.15; O 140: 2.74 -1.46 0.03; Zn 66: 0.74 3.07 0.28; O 97: 1.09 1.02 -2.85; Ga 26: -3.09 -0.13 -1.03; Zn 51: -1.59 2.52 -2.15; Ga 32: 2.27 -2.69 1.27; O 154: -1.67 -2.70 2.01; O 85: -0.56 3.58 -1.02; In 19: 0.08 -0.95 3.68; O 74: -1.79 0.04 3.36; O 143: 1.71 -1.73 -3.00; Zn 65: 2.80 1.85 -1.97; O 157: 3.21 0.56 2.23; O 152: 0.95 -3.80 0.58", "about_this_form": ["A wider search in r²SCAN has since found a lower form at this site and charge."], "nuclei": [{"nucleus": "¹⁷O of atom 99", "is": "the most changed O within 4 Å", "neighbours_(and_how_many_O_each_metal_has)": "Ga at 1.95 Å (4 O), Ga at 2.00 Å (4 O), In at 2.07 Å (4 O), Zn at 2.11 Å (5 O)", "from_the_defect_Å": 2.44, "in_the_perfect_film": "Ga at 1.90 Å (4 O), Ga at 2.02 Å (5 O), In at 2.03 Å (4 O), Zn at 2.36 Å (5 O)", "moved_from_there_Å": 0.25, "in_the_perfect_film_in_r²SCAN": {"C_Q_MHz": 4.79, "η": 0.87}, "C_Q_MHz": {"r²SCAN": -3.05, "LAK": -2.9, "HSE06": -3.21}, "η": {"r²SCAN": 0.65, "LAK": 0.67, "HSE06": 0.63}}, {"nucleus": "⁷¹Ga of atom 32", "is": "the most changed metal within 4 Å", "neighbours": "O at 1.78, 1.81, 1.86 and 2.00 Å; nearest metal Ga at 2.76 Å", "from_the_defect_Å": 3.74, "in_the_perfect_film": "O at 1.82, 1.83, 1.83 and 1.90 Å; nearest metal Zn at 2.99 Å", "moved_from_there_Å": 0.28, "in_the_perfect_film_in_r²SCAN": {"C_Q_MHz": 18.6, "η": 0.66}, "C_Q_MHz": {"r²SCAN": 34.2, "LAK": 34.3, "HSE06": 35.6}, "η": {"r²SCAN": 0.74, "LAK": 0.74, "HSE06": 0.75}}], "other_atoms_within_4_Å": {"columns": "the atom (and its neighbours), its distance from the defect in Å, C_Q in MHz in the perfect film in r²SCAN, the same here in r²SCAN, LAK and HSE06, and η here in r²SCAN", "rows": ["Zn 67 (5 O) 1.96 27.2 24.7 25.3 24.9 0.71", "O 142 (In2Zn2) 2.32 -4.37 -3.79 -3.57 -4.05 0.18", "O 162 (In2Ga, was In2Ga2) 2.38 -3.03 3.86 -3.63 4.03 0.97", "In 14 (5 O, was 6 O) 2.42 -108 258 253 275 0.11", "O 139 (InGaZn) 2.55 3.71 6.04 5.73 6.20 0.19", "Ga 46 (4 O, was 5 O) 2.58 25.7 27.4 27.5 28.4 0.84", "In 9 (5 O) 2.78 319 -253 -252 -268 0.96", "O 134 (InGaZn) 2.78 3.77 4.22 3.78 4.51 0.29", "O 135 (Zn4) 2.91 -1.68 1.54 1.47 1.59 0.62", "O 140 (InGaZn) 3.10 5.02 5.28 4.91 5.50 0.26", "Zn 66 (5 O) 3.17 -14.9 -19.0 -19.4 -19.8 0.59", "O 97 (In2GaZn) 3.21 -3.60 -4.12 -3.92 -4.28 0.44", "Ga 26 (4 O) 3.26 5.8 9.3 9.3 9.5 0.46", "Zn 51 (4 O) 3.68 -21.4 -20.5 -20.7 -21.5 0.78", "O 154 (InGaZn) 3.76 3.38 3.51 -3.28 3.67 0.95", "O 85 (InZn2) 3.76 4.89 4.20 3.93 4.37 0.33", "In 19 (4 O) 3.80 -273 -213 -211 -226 0.85", "O 74 (In3Ga) 3.81 2.79 2.34 2.25 2.40 0.57", "O 143 (In3Ga) 3.87 -2.76 -2.76 -2.61 -2.90 0.41", "Zn 65 (5 O) 3.89 -31.3 -29.6 -30.2 -30.8 0.40", "O 157 (InGaZn2) 3.95 2.45 -2.73 -2.54 -2.87 0.77", "O 152 (InGa2, was In2Ga) 3.96 5.30 3.49 3.24 3.67 0.52"]}, "run_times": ["r²SCAN ground state, with core levels and field gradients, in VASP, 2 runs (167 to 168 atoms): 644 to 863 s each on 16 vCPUs (AMD EPYC).", "LAK ground state, with core levels and field gradients, in VASP (167 atoms): 1,013 s on 16 vCPUs (AMD EPYC).", "HSE06 ground state, with core levels and field gradients, in VASP (167 atoms): 3,953 s on 16 vCPUs (Intel Xeon)."]}